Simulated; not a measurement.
{"formula": "MoC", "space_group": "P-6m2", "property": "surface energy and work function", "of": {"face": "(0 0 0 1)", "termination": "half a plane of C, with Mo at 1.41 Å beneath it as cut"}, "method": {"name": "r²SCAN on a slab", "program": "dft", "known_error": "In our r²SCAN tests, work functions were 0.2 eV too low on average and up to 0.7 (37 faces of 16 crystals), and five elements' mean surface energies within 21% of measurement; compounds' are untested."}, "notes": ["The surface stress is rough: in our test on one face of a metal, it went from 0.8 to 1.9 N/m with the mesh and the thickness.", "The cut leaves half of one plane on each side, and a face that ends in a whole plane can have very different values.", "The cut breaks 40.9 Mo–C (2.19 Å) and 13.6 Mo–Mo (2.82 Å) bonds per nm², for the two new faces together.", "The slab is bare and stoichiometric. A learned potential (PET-OMat) chose its cut and starting positions, from which r²SCAN relaxed it. A reconstruction may have been missed, and no other thickness was tried."], "values": {"surface_energy_J_per_m2": 4.24, "work_function_eV": 5.81, "tensile_surface_stress_averaged_over_directions_N_per_m": 0.6, "outer_atoms_move_out_from_slab_middle_A": {"C": -0.31}}, "measured": ["Measured on MoC (phase not stated): work function 3.8 eV."], "structure": {"cell": {"a": 2.911, "c": 2.817}, "sites": [["Mo", "1a", 0, 0, 0], ["C", "1d", "1/3", "2/3", 0.5]], "relaxed_in": "r²SCAN", "starting_structure": "a calculated one from the Materials Project", "slab": {"atoms": 24, "thickness_A": 16.9, "surface_cell": {"a": 2.91, "b": 5.04, "gamma": 90.0}}}, "ground_state": {"method": "r²SCAN", "program": "dft", "energy_above_hull_meV_per_atom": 0, "magnetic_order": "none"}, "run_times": {"this_property": ["The learned potential PET-OMat, first guess at the structure, which DFT may not use (2 atoms): 8 s on 4 vCPUs (AMD EPYC).", "The learned potential PET-OMat, screening and relaxations of candidate slabs, 3 runs (at most 112 atoms): from 22 s (1 face) to 87 s (12 faces) on 16 vCPUs, summing to 2.5 min.", "r²SCAN relaxation in a fixed cell, 3 runs (cell with vacuum): from 25 s (12 atoms, 169 k-points, 5 steps) to 2.8 min (24 atoms, 104 k-points, 6 steps) on 16 vCPUs, summing to 4.2 min.", "r²SCAN single point, 4 runs: from 16 s (2 atoms, 9,880 k-points) to 36 s (2 atoms, 12,635 k-points) on 4 vCPUs (AMD EPYC), summing to 1.8 min.", "r²SCAN single point, 2 runs (cell with vacuum): 17 s (16 atoms, 361 k-points) and 35 s (24 atoms, 209 k-points) on 16 vCPUs (AMD EPYC).", "Together these used 2.2 vCPU-hours.", "These runs were for 3 cuts of its faces together."]}}